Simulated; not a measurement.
{"formula": "Sb2S3", "space_group": "Pnma", "property": "core-level shift in X-ray photoemission", "of": {"line": "Sb 3d", "reference": "antimony, in space group 166"}, "method": {"name": "r²SCAN without spin–orbit coupling, with a core electron taken out of one atom in a supercell of 60 atoms, and the valence electrons relaxed (ΔSCF). Our own script subtracts the reference crystal's result", "program": "VASP 6.6.1, with our DFT code and pydefect 0.10.1 for a charged supercell's images", "known_error": "In our tests on 31 lines of mostly covalent crystals with a gap and no oxygen or halogen, it missed the measured shifts by 0.3 eV on average, usually too high, and by about 0.9 in diamond, AlN and ZnS, while in ionic oxides most shifts were about 1 eV too high."}, "notes": ["The hole leaves the supercell charged. The screening part includes a correction of +0.16 eV for its periodic images, with the electrons' permittivity of 7.7 to 13.6 that our DFT code gives in r²SCAN.", "Counted from the valence band's top, as the known error's measurements of such crystals are too, a shift tells as much of that top as of the atom's charge. Counted from the Fermi level, as most spectra are, the line would lie higher by up to that top's real distance from the conduction band. The top is r²SCAN's, whose error differs between kinds of state, so a small shift between two crystals with unlike tops may be the functional's.", "The sites of Sb are numbered as the structure lists them, and a value without a site is the mean over its atoms.", "A positive shift is a higher binding energy than the reference's. The initial-state part is from the level's depth in the ground state, and the screening part is positive where the hole is screened less well than in the reference. Satellites, vibrations and surfaces are left out.", "The level's depth is from the crystal's own cell, and the screening part from two runs of the supercell with the same settings, with the hole and without. There the hole's atom is a species of its own, and the others may have softer PAW files.", "The reference was calculated at its measured structure.", "The remaining notes are on the crystal's structure and ground state.", "The gap in r²SCAN+rVV10 is typically 20 to 30% too narrow, by our tests."], "caution": "The crystal's structure or ground state is in some doubt; see the notes after the results.", "values": {"binding_energy_from_the_valence_band_top_eV": 528.57, "binding_energy_shift_eV": 0.37, "initial_state_part_eV": -0.39, "screening_part_eV": 0.75, "binding_energy_from_the_valence_band_top_by_site_eV": {"Sb1": 528.59, "Sb2": 528.55}, "binding_energy_shift_by_site_eV": {"Sb1": 0.39, "Sb2": 0.35}, "initial_state_part_by_site_eV": {"Sb1": -0.37, "Sb2": -0.41}, "screening_part_by_site_eV": {"Sb1": 0.75, "Sb2": 0.76}, "counted_from": "the valence band's top", "reference_counted_from": "the Fermi level"}, "structure": {"cell": {"a": 11.479, "b": 3.842, "c": 11.215}, "sites": [["Sb", "4c", 0.0289, 0.25, 0.1732], ["Sb", "4c", 0.3526, 0.25, 0.965], ["S", "4c", 0.0496, 0.25, 0.6223], ["S", "4c", 0.2045, 0.25, 0.3091], ["S", "4c", 0.376, 0.25, 0.5608]], "relaxed_in": "r²SCAN+rVV10", "starting_structure": "a calculated one from the Materials Project"}, "ground_state": {"method": "r²SCAN+rVV10", "program": "our DFT code", "energy_above_hull_meV_per_atom": 0, "magnetic_order": "none"}, "notes_on_the_results": {"notes": ["The remaining notes are on the crystal's structure and ground state.", "The crystal's relaxation began in space group Pmn2_1 with 20 atoms in the primitive cell, and ended within 0.03 Å of the higher symmetry of space group Pnma.", "Only estimates put some other structures of this formula higher, so one may still be lower. They rest partly on a stored DFT result in ABINIT's r²SCAN, shifted by a fit to the scale of our DFT code's r²SCAN+rVV10, and partly on a structure that a learned potential relaxed, and DFT didn't."]}, "run_times": {"this_property": ["Our DFT code, r²SCAN DFPT permittivity and Born charges with their ground state (20 atoms, 40 k-points, further k-points of its own for the field's response): 84 s on 16 vCPUs (AMD EPYC).", "pydefect, image-charge correction: 2 s on 4 vCPUs (AMD EPYC).", "Its runs, timed or not, include those on its reference."]}}